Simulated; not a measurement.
{"what": "The passage of one Cs atom through graphene with a Stone–Wales defect.", "series": ["Metals through graphene with a Stone–Wales defect (the metal changes)", "Cs through openings in graphene (the opening changes)", "Cs through sheets with a Stone–Wales defect (the sheet changes)"], "method": "Plane-wave PAW DFT in our DFT code, with a smooth cutoff about 390 eV, Gaussian smearing of 0.05 eV, a dipole correction and a search for lower electronic states at each minimum and top. Structures, and every value that names no other method, are from r²SCAN+rVV10 on a shifted 2×2 k-mesh, at its own lattice constant. The values of HSE06+rVV10, rev-vdW-DF2, RPBE are single points at those structures, and not their own minima or saddles. HSE06's rVV10 has our DFT code's own fitted damping. RPBE has no dispersion. Each value under energies includes the change that r²SCAN+rVV10 gave on a shifted 4×4 k-mesh. The periodic cell is neutral, with one guest, and the sheet free-standing, with no substrate, metal film or field. Energies are static, with no zero-point or thermal terms, and with collinear spin and no spin–orbit coupling.", "search": "The learned potential PET-MAD-S 1.6 proposed the structures: it dropped the atom on up to ten spots of each face (or of one, where they're alike) and put it at 16 random places in the sheet, all within 2.5 Å of the defect's middle, and relaxed 7 ways through, of which 2 had their minima relaxed in DFT. The minima and tops given here were then relaxed in r²SCAN+rVV10, with every atom free and the cell fixed, the tops by a climbing elastic band. The atom was also dropped into the widest channel in r²SCAN+rVV10 itself. The path is the lowest over all those hops, which may be joined through copies by symmetry. Hops that looked far lower than the highest weren't climbed. No path was tried on which the atom stays behind in place of one of the sheet's, so a lower route may exist.", "lab_check": "The barriers are unchecked, as we found no measured one for a metal's passage through a known opening. Against related measurements, mostly on supported sheets or bulk crystals, r²SCAN+rVV10 missed two of our marks. Taking a top under the free atom's energy plus 0.3 eV as passable, it gave 4 of 5 reported outcomes (3 of them inferred with DFT's help), but not the only one that was blocked, Au at bilayer silica. For K on graphene it gave a binding 46% (0.46 eV) stronger, and a height just over 7% lower, than those on graphite, against marks of 25% and 7%. It met our marks on 6 bond lengths in graphene's holes (1.2% off on average; 4 are EXAFS fits of N-doped carbon powders) and on adatoms' sites and magnetism (5 of 6 right, but not Co's site).", "known_errors": "The search can miss a lower path or minimum. A second one, with other random starts and twice the effort, moved 5 of 58 random cases' barriers by over 0.1 eV: one down by 0.4 eV (53%), and four up by 8 to 14%. Another learned potential led DFT to a barrier over 0.1 eV lower in 2 of 27 (by 4 to 5%), and to such a deeper minimum in 1 of 28 (by 7% of its binding). Cells about twice as large moved 10 barriers by 0.05 eV on average (1.5% of their mean, but 45% of the smallest), and their binding energies by up to 7%, though the cases that depend most on the k-mesh weren't among them. In 4 cases VASP, on the same structures, differed by up to 0.02 eV in the barrier (at most 8%) and up to 0.13 eV in the binding energy (29% of that one).", "definitions": "A minimum counts if the guest has pulled none of the sheet's atoms from its place and lies within 3.3 Å of the defect's axis, or else only where no other was found. A landing is the lowest such one that an atom dropped from that side relaxed into, which can lie within the sheet, or at which the proposed paths stopped at over 0.5 Å from the middle on that side, if the way from there has the same top. A barrier is the path's top over that landing, so it leaves out the energy to get away again afterwards. The binding energy is the free atom's and the empty sheet's, less that of the deepest minimum that counts, which needn't lie on the path. A height is over the sheet's middle plane, as that lies about the atom. The solid metal is bcc Cs.", "empty_sheet": {"cell": "C72", "unstrained_lattice_constant_A": 2.455, "faces_are_alike": true, "widest_straight_channel_radius_to_the_nuclei_A": 1.5, "buckling_A": 1.22, "cell_moment_muB": {"r²SCAN+rVV10": 0.0, "HSE06+rVV10": 0.0, "rev-vdW-DF2": 0.0, "RPBE": 0.0}, "work_function_of_the_upper_face_eV": 4.31, "about": "This is the lowest form that was found from starts near the plain cut. One whose atoms have hopped to other sites could be lower.", "largest_move_as_the_opening_relaxed_A": 0.65}, "free_atom_moment_muB": {"r²SCAN+rVV10": 1.0, "HSE06+rVV10": 1.0, "rev-vdW-DF2": 1.0, "RPBE": 1.0}, "outcome": "In the atom's deepest minimum the rotated bond has turned back, so the defect is gone, which gains the sheet alone 5.3 eV in r²SCAN+rVV10. The lowest path that was found goes by way of that healed sheet, so its top is no barrier for passing through the defect, and neither that nor a binding energy is given.", "landing_from_above": {"height_A": 2.89, "nearest_neighbours_A": {"C": [3.23, 3.23, 3.23, 3.25, 3.25, 3.26]}, "guest_hirshfeld_moment_muB": 0.0, "guest_bader_charge_e": 0.9, "sheet_bonds_opened": ["C–C from 1.47 to 2.46 Å", "C–C from 1.47 to 2.45 Å"], "sheet_bonds_made": ["C–C from 2.45 to 1.42 Å", "C–C from 2.45 to 1.42 Å"], "largest_move_of_a_sheet_atom_A": 0.97, "cell_moment_muB": {"r²SCAN+rVV10": 0.0, "HSE06+rVV10": 0.84, "rev-vdW-DF2": 0.0, "RPBE": 0.0}, "about_the_moments": "On so coarse a k-mesh a hybrid can give a sheet with little or no gap a false moment.", "work_function_of_the_upper_face_eV": 2.07}, "top_of_the_path": {"height_A": -0.06, "nearest_neighbours_A": {"C": [2.38, 2.38, 2.62, 2.62, 2.65, 2.65, 2.8, 2.8, 3.02, 3.04, 3.12, 3.12]}, "guest_hirshfeld_moment_muB": 0.01, "guest_bader_charge_e": 0.85, "sheet_bonds_opened": ["C–C from 1.47 to 2.34 Å", "C–C from 1.47 to 5.15 Å", "C–C from 1.42 to 4.43 Å"], "sheet_bonds_made": ["C–C from 2.45 to 1.42 Å"], "largest_move_of_a_sheet_atom_A": 2.4, "cell_moment_muB": {"r²SCAN+rVV10": 1.0, "HSE06+rVV10": 1.0, "rev-vdW-DF2": 1.0, "RPBE": 1.0}, "work_function_of_the_upper_face_eV": 4.2, "energy_of_bending_the_sheet_alone_eV": 11.68}, "path": {"about": "From above to below, in r²SCAN+rVV10, without the finer mesh. Energies count from the landing from above, and the images' include the smearing's entropy.", "steps": [{"minimum_eV": 0.0, "height_A": 2.89, "nearest_neighbours_A": {"C": [3.23, 3.23, 3.23, 3.25, 3.25, 3.26]}}, {"hop": "not climbed, as it looked far lower than the highest"}, {"minimum_eV": 4.64, "height_A": 2.8, "nearest_neighbours_A": {"C": [3.08, 3.09, 3.26, 3.26, 3.29, 3.39, 3.39]}}, {"hop": "not climbed, as it looked far lower than the highest"}, {"minimum_eV": 0.0, "height_A": 2.89, "nearest_neighbours_A": {"C": [3.23, 3.23, 3.24, 3.24, 3.25, 3.26]}}, {"hop": "a copy of another by symmetry", "top_eV": 19.11, "images_height_A": [2.89, 2.91, 2.83, 2.86, 2.18, -0.06, -2.76, -2.64, -2.89], "images_eV": [0.0, 0.17, 1.45, 10.84, 14.27, 19.12, 11.82, 1.25, 0.0], "images_cell_moment_muB": [0.0, 0.0, 0.0, 1.0, 1.0, 1.0, 1.0, 0.0, 0.0]}, {"minimum_eV": 0.0, "height_A": -2.89, "nearest_neighbours_A": {"C": [3.23, 3.23, 3.23, 3.25, 3.25, 3.26]}}], "crosses_this_far_from_the_axis_A": 1.8, "higher_paths_tops_eV": [21.42]}, "structures": {"about": "Cartesian positions in Å, from r²SCAN+rVV10, of the guest and of 24 of the sheet's atoms about its way.", "cell": [[14.728, 0.0, 0.0], [-7.364, 12.755, 0.0], [0.0, 0.0, 14.0]], "empty": ["C -0.31 -0.54 -0.22", "C 0.31 0.54 0.22", "C -1.68 2.41 0.21", "C -0.36 1.84 0.38", "C -1.77 3.87 0.25", "C 0.36 -1.84 -0.38", "C 1.68 -2.41 -0.21", "C 1.77 0.61 0.38", "C 2.93 -0.25 0.21", "C 0.72 2.67 0.61", "C 1.95 1.96 0.61", "C -0.59 4.66 0.37", "C 0.66 4.04 0.56", "C 2.92 -1.69 0.00", "C 4.24 0.40 0.25", "C 3.17 2.60 0.56", "C 4.34 1.82 0.37", "C 1.89 4.71 0.48", "C 3.13 3.99 0.48", "C -2.93 0.25 -0.21", "C -1.77 -0.61 -0.38", "C -2.92 1.69 0.00", "C -1.95 -1.96 -0.61", "C -0.72 -2.67 -0.61"], "landing_from_above": ["Cs 0.58 -3.17 2.84", "C -0.61 0.36 0.00", "C 0.61 -0.35 -0.02", "C -1.84 2.48 0.02", "C -0.61 1.77 0.02", "C -1.84 3.90 0.02", "C 0.61 -1.77 -0.07", "C 1.84 -2.48 -0.07", "C 1.84 0.36 0.00", "C 3.07 -0.35 -0.01", "C 0.61 2.48 0.02", "C 1.84 1.77 0.02", "C -0.61 4.61 0.03", "C 0.61 3.90 0.03", "C 3.07 -1.77 -0.03", "C 4.30 0.36 0.01", "C 3.07 2.48 0.02", "C 4.30 1.77 0.02", "C 1.84 4.61 0.02", "C 3.07 3.90 0.02", "C -3.07 0.36 0.01", "C -1.84 -0.35 -0.01", "C -3.07 1.77 0.02", "C -1.84 -1.77 -0.03", "C -0.62 -2.48 -0.07"], "top_of_the_path": ["Cs 1.50 1.06 0.33", "C 0.37 -0.52 -1.03", "C -0.76 0.31 -1.14", "C -1.96 2.50 -0.83", "C -0.75 1.82 -1.14", "C -1.91 3.91 -0.54", "C 0.56 -1.73 -0.35", "C 1.81 -2.35 0.21", "C 2.90 0.41 2.49", "C 3.38 -0.41 1.42", "C 0.37 2.65 -1.03", "C 2.90 1.72 2.49", "C -0.68 4.60 -0.33", "C 0.56 3.86 -0.35", "C 3.06 -1.71 0.70", "C 4.49 0.34 0.87", "C 3.38 2.53 1.41", "C 4.49 1.78 0.87", "C 1.81 4.47 0.20", "C 3.06 3.84 0.70", "C -3.17 0.35 -0.72", "C -1.96 -0.38 -0.83", "C -3.17 1.78 -0.72", "C -1.91 -1.79 -0.54", "C -0.68 -2.48 -0.34"]}, "run_times": ["relaxation with r²SCAN+rVV10 in our DFT code (2 atoms): 4 s on 8 vCPUs (AMD EPYC).", "starting structures, relaxed by the learned potential PET-MAD-S 1.6 (72 atoms): 119 s on 4 vCPUs (AMD EPYC).", "r²SCAN+rVV10 relaxations in our DFT code, with searches for lower electronic states, 16 runs (72 to 73 atoms): 77 to 1,223 s each on 16 vCPUs (AMD EPYC, Intel Xeon).", "a search for resting places and paths, by the learned potential PET-MAD-S 1.6 (73 atoms): 1,510 s on 8 vCPUs (Intel Xeon).", "r²SCAN+rVV10 climbing elastic band in our DFT code, with a search for lower electronic states at its top, 4 runs (73 atoms): 480 to 3,759 s each on 16 vCPUs (Intel Xeon).", "single points in our DFT code, with searches for lower electronic states, by r²SCAN+rVV10, rev-vdW-DF2, RPBE, 4 runs (1 to 73 atoms): 42 to 1,332 s each on 16 vCPUs (AMD EPYC, Intel Xeon).", "HSE06+rVV10 single point in our DFT code, started from r²SCAN+rVV10's, with searches for lower electronic states, 2 runs (73 atoms): 41 to 44 s each on one H100.", "single points in our DFT code, with searches for lower electronic states, by r²SCAN+rVV10 (72 atoms): 163 s on 16 vCPUs (AMD EPYC).", "HSE06+rVV10 single point in our DFT code, started from r²SCAN+rVV10's, with searches for lower electronic states, 2 runs (1 to 72 atoms): 11 to 31 s each on one H200.", "r²SCAN+rVV10 relaxation of the solid metal in our DFT code (1 atoms): 24 s on 8 vCPUs (AMD EPYC)."]}